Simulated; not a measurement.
{"formula": "MgMoO4·H2O", "space_group": "P-1", "property": "point defect", "of": {"defect": "interstitial H"}, "method": {"name": "HSE06 supercell at one k-point, with the atoms held where r²SCAN left them after a search in PBEsol, and corrected for its size", "program": "VASP 6.6.1, with our DFT code for the band gap and the permittivities, and pydefect 0.10.1 for the correction"}, "notes": ["Only its likeliest places were calculated, so a lower one may have been missed. Only the nearest neighbours are listed, so longer bonds may be left out.", "In such a compound of Mo, HSE06's gap may be too wide as well as too narrow, and the levels' depths err with it.", "The remaining notes are on the crystal's structure and ground state.", "In a wide-gap oxide of Ti, V, Nb, Ta, Mo or W, the gap in r²SCAN is typically 0 to 15% below the measured edge of absorption, by our tests."], "structure": {"cell": {"a": 5.656, "b": 5.832, "c": 6.889, "alpha": 100.8, "beta": 95.12, "gamma": 106.34}, "sites": [["Mg", "2i", 0.1405, 0.2092, 0.1937], ["Mo", "2i", 0.2449, 0.3787, 0.7489], ["O", "2i", 0.1202, 0.1386, 0.8758], ["O", "2i", 0.1428, 0.2687, 0.4944], ["O", "2i", 0.1425, 0.6342, 0.8303], ["O", "2i", 0.4085, 0.0295, 0.2173], ["O", "2i", 0.4243, 0.5292, 0.2066], ["H", "2i", 0.3691, 0.8525, 0.1895], ["H", "2i", 0.424, 0.9057, 0.8126]], "relaxed_in": "r²SCAN", "starting_structure": "a measured one from the Crystallography Open Database"}, "values": {"host_band_gap_eV": 5.69, "stable_charges": [1, 0, -1], "transition_levels": [{"charges": "+1/0", "above_valence_band_eV": 4.11, "below_conduction_band_eV": 1.59}, {"charges": "0/-1", "above_valence_band_eV": 4.9, "below_conduction_band_eV": 0.79}]}, "ground_state": {"method": "r²SCAN", "program": "our DFT code", "energy_above_hull_meV_per_atom": 0, "magnetic_order": "none"}, "notes_on_the_results": {"notes": ["Charges from +1 to −1 were calculated, in a supercell of 90 atoms whose images lie 9.8 Å apart. There, at one mean-value k-point, away from Γ, VASP relaxed about 16 defect structures with PBEsol, and then, with r²SCAN, the best at each charge that the defect held. A relaxation stops, often at its first step in the second functional, once it is predicted to gain under 4 meV more in the first or 8 meV in the second, and that gain is counted. One that runs out of steps may have up to 50 meV left. The size correction (after Kumagai and Oba) uses a static permittivity of 5.4 to 7.4 by axis.", "VASP then ran HSE06 on four of the defect's structures and on the perfect cell, with the atoms held. Those are the states that were stable in r²SCAN or might become so, and the hybrid hasn't tested any other charge. The valence-band top is the perfect cell's highest level, moved by r²SCAN's step from its k-point to the true top, and the gap of 5.7 eV is HSE06's by our DFT code.", "As the Fermi level rises through the gap, the defect's charge goes from +1 to 0, then −1. (+1/0) lies 4.11 eV above the valence-band top and 1.59 eV below the conduction-band bottom. (0/−1) lies 4.90 eV above the valence-band top and 0.79 eV below the conduction-band bottom.", "Counting from the valence-band top, the study from r²SCAN's energies, in the same gap, has (+1/0) at 4.24 eV; (0/−1) at 4.42 eV.", "At a charge of +1, it has 1 O at 1.03 Å. At a charge of 0, with one unpaired electron and 86% of the atoms' spin on one Mo, it has 1 O at 1.00 Å. At a charge of −1, it has 1 H at 0.77 Å, and one H atom has moved 1.6 Å towards it.", "At −1 the search also started from H₂, which this H may form by taking one of the host's protons. Where that left a charge with several likely forms, r²SCAN relaxed each, and chose among them. At −1 the hybrid was also run on a form or spin that lay a little higher, and took the lower by its own energies. A lower form that none of the starts leads to isn't ruled out."], "on_the_method": {"known_error": "This sort of defect wasn't checked systematically, but donors' levels deeper than 0.1 eV were 0.3 eV from measured ones on average, and anion vacancies' 0.5 eV."}}, "run_times": {"this_property": ["Our DFT code, r²SCAN single point (18 atoms, 48 k-points): 9 s on 4 vCPUs (AMD EPYC).", "Our DFT code, HSE06 single point with band energies (18 atoms, 30 k-points, bands at 4 k-points): 66 s on 16 vCPUs (AMD EPYC).", "Our DFT code, r²SCAN single point with band energies (18 atoms, 100 k-points, bands at 4 k-points): 9 s on 16 vCPUs (AMD EPYC).", "Our DFT code, r²SCAN DFPT Γ-point phonons, permittivity and Born charges with their ground state (18 atoms, 48 k-points, further k-points of its own for the field's response): 34 s on 16 vCPUs (AMD EPYC).", "pydefect, finite-size charge corrections, 19 runs: 2 to 5 s each on 4 vCPUs, summing to 48 s.", "Its runs, timed or not, include those on the perfect crystal, and the semilocal search for the defect's structures."]}}